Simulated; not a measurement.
{"material": "In₂Se₃-tet on MoSeTe", "family": "stacked monolayers of unlike semiconductors", "design": {"first": "MoSeTe", "second": "In2Se3-tet"}, "what": "The band offsets of one monolayer on another. The barrier for an electron is the second sheet's conduction edge less the first's, and for a hole the first's valence edge less the second's. Where a sheet's two faces are of different elements, the one named last faces the other sheet. A polar sheet's free structure may be given either way up. No sheet's stability was tested. Structures are Cartesian, in Å.", "method": "Each free sheet is relaxed in r²SCAN+rVV10 within its structure type, after a rough relaxation in PBEsol. Its band edges against the vacuum are HSE06's, with r²SCAN's shift by spin–orbit coupling. A slightly strained common cell, relaxed in r²SCAN+rVV10, adds the dipole that joining makes. It stands for a twisted or incommensurate stack, on which the spacing and binding depend. The sheets' mixing of states and screening of each other are left out, as are excitons, and an alloy is one ordered cell. All is in VASP, without spin polarisation.", "check_against_measurements": {"summary": "No barrier for electrons was scored against a measurement in this family. Five between dichalcogenides of Mo, W or Pt were missed by 0.07 eV on average (Baranowski 2017, Li 2021, Catanzaro 2023, Zhao 2024, Zhang 2025). The one that was found for another sheet, from MoS₂ into BN, is converted from two measurements for holes that disagree (Xing 2020, Huberich 2026), and the calculation is 1.3 eV under their mean. The barrier for holes failed its check, mostly through doubtful measurements that it missed by up to 2.8 eV, as from WSe₂ into SnS₂ (Zribi 2019). It was 0.4 to 0.5 eV too small into BN from three dichalcogenides (Ulstrup 2019, Sushko 2020, Magorrian 2022), and 0.4 too large from MoSe₂ into PbI₂ (Xiao 2020). From WS₂ into GaS it is 0.97 eV, against 0.58 for stoichiometric GaS and 0.92 for a sulphur-poor film (Lu 2021). The least change below is a guess from those misses. No binding energy was checked.", "properties": {"barrier for electrons": {"bar": "unchecked", "least_change_taken_as_resolved": "0.6 eV"}}, "failed": {"barrier for holes": "an error in a change of 1.12 eV, against a bar of 0.35 and 1.07 for predicting no change, mostly through three doubtful measurements among nine"}}, "caution": "Some of these results are doubtful; see the notes after them.", "first": {"name": "MoSeTe", "formula": "MoTeSe", "structure_type": "trigonal prisms, like MoS₂", "edges_against_the_facing_vacuum_eV": {"r2SCAN": {"valence": -4.926, "conduction": -3.547}, "HSE06": {"valence": -5.104, "conduction": -3.388}, "HSE06_with_spin_orbit_shift": {"valence": -4.988, "conduction": -3.395}}, "edges_in_this_cell's_zone": ["K", "K"], "gap_eV": 1.592, "least_direct_gap_eV": 1.592, "vacuum_rise_from_far_to_facing_side_eV": -0.82, "before_relaxing": {"symbols": ["Se", "Mo", "Te"], "cell": [[3.3536, 0.0, 0.0], [-1.6768, 2.904303, 0.0], [0.0, 0.0, 17.613473]], "positions": [[-0.0, 1.936202, 7.0], [0.0, 0.0, 8.674731], [-0.0, 1.936202, 10.613473]]}, "relaxed": {"symbols": ["Se", "Mo", "Te"], "cell": [[3.423682, 0.0, 0.0], [-1.711841, 2.964995, 0.0], [0.0, 0.0, 17.458476]], "positions": [[-0.0, 1.976664, 7.0], [-0.0, 0.0, 8.606471], [-0.0, 1.976664, 10.458476]]}}, "second": {"name": "In2Se3-tet", "formula": "In2Se3", "structure_type": "the polar α form, whose octahedral In is nearer the other sheet for oct, and whose tetrahedral In for tet", "edges_against_the_facing_vacuum_eV": {"r2SCAN": {"valence": -5.31, "conduction": -4.104}, "HSE06": {"valence": -5.556, "conduction": -3.999}, "HSE06_with_spin_orbit_shift": {"valence": -5.501, "conduction": -3.997}}, "edges_in_this_cell's_zone": ["Γ", "Γ"], "gap_eV": 1.504, "least_direct_gap_eV": 1.504, "vacuum_rise_from_far_to_facing_side_eV": -1.433, "before_relaxing": {"symbols": ["Se", "In", "Se", "In", "Se"], "cell": [[4.0348, 0.0, 0.0], [-2.0174, 3.494239, 0.0], [0.0, 0.0, 20.217328]], "positions": [[0.0, 0.0, 7.0], [0.0, 2.329493, 8.199109], [0.0, 2.329493, 10.819109], [2.0174, 1.164746, 12.018218], [0.0, 0.0, 13.217328]]}, "relaxed": {"symbols": ["Se", "In", "Se", "In", "Se"], "cell": [[4.032916, 0.0, 0.0], [-2.016458, 3.492607, 0.0], [0.0, 0.0, 20.744168]], "positions": [[0.0, 0.0, 7.0], [-0.0, 2.328405, 8.237844], [-0.0, 2.328405, 10.748834], [2.016458, 1.164202, 12.42927], [0.0, 0.0, 13.744168]]}}, "alignment": "type II, with electrons in In₂Se₃-tet and holes in MoSeTe, 1.03 eV apart", "barriers_from_first_into_second_eV": {"electron": -0.562, "hole": 0.474}, "stack": {"principal_strains": [[0.0101, 0.0101], [-0.0098, -0.0098]], "spacing_A": 3.753, "rigid_binding_meV_per_A2": 14.26, "rise_of_second_sheet_by_the_dipole_eV": 0.04, "before_relaxing": {"symbols": ["Se", "Mo", "Te", "Se", "Mo", "Te", "Se", "Mo", "Te", "Se", "Mo", "Te", "Se", "In", "Se", "In", "Se", "Se", "In", "Se", "In", "Se", "Se", "In", "Se", "In", "Se"], "cell": [[6.916633, 0.0, 0.0], [-3.458316, 5.989979, 0.0], [0.0, 0.0, 27.631644]], "positions": [[0.0, 1.99666, 7.0], [0.0, 0.0, 8.606471], [0.0, 1.99666, 10.458476], [-1.729158, 4.99165, 7.0], [-1.729158, 2.994989, 8.606471], [-1.729158, 4.99165, 10.458476], [3.458317, 1.99666, 7.0], [3.458316, 0.0, 8.606471], [3.458317, 1.99666, 10.458476], [1.729159, 4.99165, 7.0], [1.729159, 2.994989, 8.606471], [1.729159, 4.99165, 10.458476], [0.31, 4.163319, 13.887476], [1.462773, 2.166659, 15.12532], [1.462773, 2.166659, 17.63631], [-0.842772, 2.16666, 19.316746], [0.31, 4.163319, 20.631644], [3.768317, 2.16666, 13.887476], [4.921089, 0.17, 15.12532], [4.921089, 0.17, 17.63631], [2.615544, 0.17, 19.316746], [3.768317, 2.16666, 20.631644], [0.31, 0.17, 13.887476], [-1.995544, 4.163319, 15.12532], [-1.995544, 4.163319, 17.63631], [2.615545, 4.16332, 19.316746], [0.31, 0.17, 20.631644]]}, "relaxed": {"symbols": ["Se", "Mo", "Te", "Se", "Mo", "Te", "Se", "Mo", "Te", "Se", "Mo", "Te", "Se", "In", "Se", "In", "Se", "Se", "In", "Se", "In", "Se", "Se", "In", "Se", "In", "Se"], "cell": [[6.916633, 0.0, 0.0], [-3.458316, 5.989979, 0.0], [0.0, 0.0, 27.971606]], "positions": [[0.000419, 1.996394, 7.001125], [0.002107, 0.001064, 8.599701], [-0.000362, 1.998286, 10.440424], [-1.729043, 4.991843, 7.001185], [5.189163, 2.995747, 8.595994], [-1.727686, 4.990177, 10.440302], [3.458333, 1.996563, 7.0], [3.4591, -0.003124, 8.595464], [3.455562, 1.995004, 10.423161], [1.731165, 4.99273, 7.001128], [1.726912, 2.997108, 8.595508], [1.733165, 4.993948, 10.43906], [0.307923, 4.16295, 14.183954], [1.458655, 2.165994, 15.449269], [1.462232, 2.166616, 17.955421], [-0.843016, 2.166663, 19.643593], [0.30997, 4.162849, 20.97153], [3.77136, 2.168542, 14.198701], [4.920755, 0.16781, 15.45035], [4.921366, 0.169174, 17.956402], [2.615042, 0.169253, 19.643444], [3.76789, 2.166251, 20.970979], [0.308835, 0.168566, 14.182545], [-1.996349, 4.164741, 15.451654], [-1.995225, 4.164392, 17.957394], [2.615252, 4.163588, 19.643576], [0.309648, 0.169984, 20.971606]]}}, "notes_on_the_results": {"warnings": ["One barrier is too near zero for this method to settle the type of alignment."]}, "run_times": ["r²SCAN+rVV10 relaxation of a free sheet in VASP, on 9×9 k-points (3 atoms): 276 s on 16 vCPUs (Intel Xeon).", "r²SCAN and HSE06 bands of a free sheet in VASP, on 18×18 k-points (3 atoms): 312 s on 16 vCPUs (Intel Xeon).", "r²SCAN bands of a free sheet with spin–orbit coupling in VASP, on 36×36 k-points (3 atoms): 416 s on 16 vCPUs (Intel Xeon).", "r²SCAN+rVV10 relaxation of a free sheet in VASP, on 8×8 k-points (5 atoms): 721 s on 16 vCPUs (AMD EPYC).", "r²SCAN and HSE06 bands of a free sheet in VASP, on 12×12 k-points (5 atoms): 525 s on 16 vCPUs (Intel Xeon).", "r²SCAN bands of a free sheet with spin–orbit coupling in VASP, on 24×24 k-points (5 atoms): 746 s on 16 vCPUs (AMD EPYC).", "r²SCAN+rVV10 search for the stack's spacing in VASP, on 3×3 k-points (27 atoms): 1,268 s on 16 vCPUs (AMD EPYC).", "r²SCAN+rVV10 relaxation of the stack in VASP, on 3×3 k-points (27 atoms): 743 s on 16 vCPUs (AMD EPYC).", "r²SCAN+rVV10 energy and dipole of the stack in VASP, on 3×3 k-points (27 atoms): 436 s on 16 vCPUs (AMD EPYC).", "r²SCAN+rVV10 energy and dipole of the stack's lower sheet in VASP, on 3×3 k-points (12 atoms): 177 s on 16 vCPUs (AMD EPYC).", "r²SCAN+rVV10 energy and dipole of the stack's upper sheet in VASP, on 3×3 k-points (15 atoms): 194 s on 16 vCPUs (AMD EPYC)."]}